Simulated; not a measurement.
{"formula": "TmCuB5O10", "space_group": "Ibam", "property": "dielectric response", "method": {"name": "r²SCAN finite displacements for the vibrations and the Born charges, by forces and Berry phases, and HSE06 perturbation theory for the electronic permittivity, at 0 K, in its magnetic order and averaged over that order's domains", "program": "our DFT code", "known_error": "In our tests of this method on magnetic insulators in which HSE06 gave a value, most of them with a U, the electronic permittivity was typically 5% from the measured one (12 crystals, whose mean errors reached 10%), and the static one typically 7% (15, many measured at room temperature, whose mean errors reached 21%), but no tested crystal had 4f in the core."}, "notes": ["Perturbation theory here doesn't take r²SCAN with spin, so the electronic permittivity is HSE06's, on the same structure.", "The indices and the reflectance, at normal incidence, hold well below the gap and above the vibrations, and the polarisability is by Clausius and Mossotti's relation. A single permittivity is a mean over directions, and the single index and the reflectance follow from the mean electronic permittivity. The principal indices are listed lowest first, and the birefringence is their spread.", "Tensors have x along a and y in the plane of a and b, and a Born tensor is that of the atom at its site's listed position, with a row for each direction of the field. An element's sites are numbered in the structure's order.", "The listed frequencies are harmonic, at Γ and transverse, with each degenerate set given once. Stability away from Γ wasn't calculated.", "The remaining notes are on the crystal's structure and ground state.", "Tm is calculated as trivalent, with its 4f electrons held in the core, so their moment and levels are left out. Its PAW file is pslibrary's, regenerated with an added f projector that was set by agreement with VASP.", "Tm's empty 4f level may really lie below the conduction band, and narrow the gap.", "r²SCAN can choose the wrong magnetic order, or give one to a crystal that really has none."], "caution": "The crystal's structure or ground state is in some doubt; see the notes after the results.", "values": {"static_permittivity": 6.87, "electronic_permittivity": 2.97, "ionic_permittivity": 3.9, "refractive_index": 1.72, "principal_refractive_indices": [1.635, 1.765, 1.768], "birefringence": 0.133, "reflectance_below_the_gap": 0.071, "electronic_polarisability_Å3_per_formula_unit": 15.6, "static_permittivity_tensor": [[7.38, 0, 0], [0, 6.66, 0], [0, 0, 6.58]], "electronic_permittivity_tensor": [[2.67, 0, 0], [0, 3.13, 0], [0, 0, 3.12]], "born_charges_e": [{"site": "Tm", "mean": 3.9, "tensor": [[3.72, 0, 0], [0, 3.32, 0], [0, 0, 4.65]]}, {"site": "Cu", "mean": 1.9, "tensor": [[1.64, 0.05, 0], [-0.07, 2.33, 0], [0, 0, 1.73]]}, {"site": "B1", "mean": 2.84, "tensor": [[2.7, 0, 0], [0, 2.79, 0], [0, 0, 3.03]]}, {"site": "B2", "mean": 2.33, "tensor": [[1.18, 0.64, -0.15], [0.61, 3.03, 0.17], [-0.03, 0.12, 2.78]]}, {"site": "O1", "mean": -1.67, "tensor": [[-0.97, -0.33, 0], [-0.33, -1.35, 0], [0, 0, -2.68]]}, {"site": "O2", "mean": -1.75, "tensor": [[-1.1, -0.48, 0.04], [-0.41, -2.5, 0.21], [0.04, 0.15, -1.65]]}, {"site": "O3", "mean": -1.91, "tensor": [[-1.61, 0.05, 0.11], [-0.03, -1.97, -0.99], [0.05, -0.93, -2.14]]}], "infrared_active_frequencies_cm-1": [104, 108, 137, 145, 161, 162, 194, 201, 212, 226, 226, 271, 287, 305, 312, 319, 337, 381, 484, 502, 523, 559, 606, 638, 663, 698, 744, 745, 823, 865, 871, 962, 1002, 1032, 1244, 1254, 1293, 1329, 1366, 1375], "permittivity_that_each_adds": [0.38, 0.0, 0.17, 0.46, 0.0, 0.07, 0.0, 0.34, 0.36, 0.02, 0.12, 0.09, 0.02, 0.0, 0.01, 0.26, 0.01, 0.01, 0.01, 0.0, 0.12, 0.03, 0.15, 0.04, 0.1, 0.02, 0.0, 0.01, 0.03, 0.08, 0.05, 0.17, 0.07, 0.26, 0.06, 0.14, 0.0, 0.01, 0.03, 0.22], "other_optical_frequencies_cm-1": [75, 111, 123, 133, 166, 186, 192, 199, 202, 213, 216, 219, 229, 234, 242, 281, 305, 325, 330, 372, 408, 410, 423, 424, 505, 509, 523, 542, 546, 576, 602, 607, 613, 640, 654, 687, 691, 705, 753, 764, 797, 827, 864, 933, 938, 981, 1034, 1079, 1099, 1250, 1253, 1261, 1266, 1319, 1324, 1366, 1395, 1449, 1468], "highest_polar_longitudinal_frequency_cm-1": 1555}, "structure": {"cell": {"a": 6.164, "b": 8.478, "c": 12.6}, "sites": [["Tm", "4a", 0, 0, 0.25], ["Cu", "4c", 0, 0, 0], ["B", "4b", 0.5, 0, 0.25], ["B", "16k", 0.1175, 0.308, 0.0992], ["O", "8j", 0.1486, 0.3751, 0], ["O", "16k", 0.0639, 0.1556, 0.1119], ["O", "16k", 0.1513, 0.4052, 0.1863]], "relaxed_in": "r²SCAN", "starting_structure": "a measured one from the Crystallography Open Database"}, "ground_state": {"method": "r²SCAN", "program": "our DFT code", "energy_above_hull_meV_per_atom": 22, "magnetic_order_without_4f_moments": "ferromagnetic", "kind_of_order_is_decided_in_this_method": false}, "notes_on_the_results": {"notes": ["Of the 3.90 that the ions add to the mean permittivity, 0.46 comes from the vibration at 145 cm⁻¹ (kinetic energy 49% O, 37% Cu and 10% B), 0.38 from that at 104 cm⁻¹ (48% Tm, 37% Cu and 12% O) and 0.36 from that at 212 cm⁻¹ (80% O). The polar vibrations' mean frequency, weighted by what each adds and taken over inverse squares, is 204 cm⁻¹.", "The lowest optical vibration's kinetic energy is 81% Tm and 16% O, and the highest one's 71% B and 29% O.", "The structure's symmetry forbids piezoelectricity.", "For comparison, the crystal was relaxed again and calculated wholly in PBEsol, with a U of 7 eV on Cu. Its volume there is 0.3% smaller. Its gap on the k-mesh is then 2.26 eV. That gives a mean electronic permittivity of 3.36 and a static one of 7.36, with the lowest vibration at 75 cm⁻¹. That relaxation, and any run in PBEsol with phonons or Berry phases, count in this record's times, but not in its values.", "The remaining notes are on the crystal's structure and ground state.", "The crystal's relaxation began in space group Iba2 with 34 atoms in the primitive cell, and ended within 0.03 Å of the higher symmetry of space group Ibam.", "The magnetic order is undecided, since the lowest states are too close to rank with confidence.", "The gap depends on the order: in r²SCAN and on the same k-points, another state, with opposed spins and no net moment, has a gap that is 0.12 eV wider.", "Without a U, the gap in r²SCAN of a compound with moments on an open d shell can be several times too narrow."]}, "run_times": {"this_property": ["Our DFT code, r²SCAN finite-difference Γ-point phonons with their ground state (34 atoms, 72 k-points, spin-polarised): 28 min on 16 vCPUs (AMD EPYC).", "Our DFT code, r²SCAN single point with Berry-phase polarisation, 52 runs (34 atoms, 5×5×5 k-mesh, spin-polarised): 19 to 70 s each on 16 vCPUs, summing to 46 min.", "Our DFT code, HSE06 single point (34 atoms, 16 k-points, spin-polarised): 3.2 min on 16 vCPUs (AMD EPYC).", "Our DFT code, HSE06 DFPT permittivity and Born charges with their ground state (34 atoms, 16 k-points, spin-polarised): 16 min on 32 vCPUs (AMD EPYC).", "Our DFT code, PBEsol+U single point, 2 runs (34 atoms, 32 k-points, spin-polarised): 38 to 54 s each on 4 vCPUs (AMD EPYC).", "Our DFT code, PBEsol+U single point (34 atoms, 135 k-points, spin-polarised): 32 s on 16 vCPUs (AMD EPYC).", "Our DFT code, PBEsol+U search for the lowest filling of the orbitals (34 atoms, 16 k-points, spin-polarised, light settings): 59 s on 4 vCPUs (AMD EPYC).", "Our DFT code, PBEsol+U relaxation (34 atoms, 32 k-points, spin-polarised, 10 steps): 1.7 min on 16 vCPUs (AMD EPYC).", "Our DFT code, PBEsol+U single point with band energies, 3 runs (34 atoms, 135 k-points, spin-polarised): from 27 s (bands at 10 k-points) to 44 s (bands at 56 k-points) on 16 vCPUs (AMD EPYC), summing to 1.8 min.", "Our DFT code, PBEsol+U DFPT Γ-point phonons, permittivity and Born charges with their ground state (34 atoms, 72 k-points, 192-point k-mesh for the field's response in a reduced basis, spin-polarised): 70 min on 16 vCPUs (AMD EPYC).", "Together these used 49 vCPU-hours."]}}